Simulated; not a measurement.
{"formula": "CsLaW2O8", "space_group": "C2/c", "property": "refractive index and optical absorption", "method": {"name": "r²SCAN by independent particles, moved to HSE06's gap, without excitons, local fields, phonons or spin–orbit coupling", "program": "dft", "known_error": "In our tests on 54 crystals with direct gaps over 1.2 eV, it missed the refractive index measured below the gap by 3% on average, while Abbe numbers were about a quarter too high, and absorption near the edge was often only half the measured."}, "notes": ["If p, d or f levels of W form a band edge, spin–orbit coupling mixes them, which can brighten a weak or forbidden transition, though not one that parity forbids, and can shrink the spread between polarisations. r²SCAN misplaces the f levels of La, so the transitions from or to them are unreliable.", "The onsets share the error of HSE06's gap. In our tests on 35 oxides of early transition metals to which it gave over 4 eV, HSE06's gap was always wider than the measured one, mostly an edge of absorption, by 1.0 eV on average.", "Coordinates of k are in the reciprocal axes of the conventional cell.", "The remaining notes are on the crystal's structure and ground state.", "In a wide-gap oxide of Ti, V, Nb, Ta, Mo or W, the gap in r²SCAN is typically 0 to 15% below the measured edge of absorption, by our tests."], "structure": {"cell": {"a": 10.974, "b": 10.924, "c": 7.762, "beta": 130.3}, "sites": [["Cs", "4e", 0, 0.1952, 0.25], ["La", "4e", 0, 0.7738, 0.25], ["W", "8f", 0.1884, 0.4978, 0.7272], ["O", "8f", 0.0244, 0.3968, 0.9745], ["O", "8f", 0.1396, 0.0733, 0.7022], ["O", "8f", 0.1827, 0.4348, 0.4291], ["O", "8f", 0.2343, 0.1539, 0.143]], "relaxed_in": "r²SCAN", "starting_structure": "a calculated one from the Materials Project"}, "values": {"refractive_index_at_long_wavelengths": 2.06, "electronic_permittivity": 4.23, "refractive_index_at_589_nm": 2.1, "refractive_index_at_589_nm_by_polarisation": {"at 56° from c": 2.07, "at 16° from a": 2.11, "along b": 2.12}, "birefringence_at_long_wavelengths": 0.046, "birefringence_at_589_nm": 0.05, "abbe_number": 32, "onset_of_direct_absorption_at_1_per_μm_eV": 5.41, "onset_above_band_gap_eV": 0.13, "onset_of_direct_absorption_at_10_per_μm_eV": 5.55, "direct_absorption_at_589_nm_per_μm": 0, "efficiency_of_an_ideal_solar_cell_0.5_μm_thick_by_direct_absorption_percent": 0.0}, "ground_state": {"method": "r²SCAN", "program": "dft", "energy_above_hull_meV_per_atom": 0, "magnetic_order": "none"}, "notes_on_the_results": {"notes": ["Every transition is moved up by 1.06 eV, which makes the least direct gap 5.30 eV, as in HSE06. The band gap in HSE06 is 5.28 eV, and without phonons nothing is absorbed between the two.", "The transition across r²SCAN's least direct gap, at a point near k = (0, 0.27, 0), is weak: its Kane energy 2|p|²/m is 0.14 eV, as a mean over polarisations. The first transition at that point whose mean Kane energy is 1 eV or more lies 0.78 eV higher.", "Some polarisation reaches 1 per μm at 5.31 eV, and at 5.50 eV all of them do, a spread of 0.19 eV. The first polarisation lies at 29° from a and the last at 5° from c, 84° apart.", "Up to 12 eV, the mean ε₂, smoothed by 0.1 eV, has peaks of 7.6 at 6.4 eV and 5.1 at 10.5 eV."]}, "run_times": {"this_property": ["HSE06 single point with band energies (24 atoms, 16 k-points, bands at 4 k-points): 25 s on 16 vCPUs (Intel Xeon).", "r²SCAN single point with independent-particle optics (24 atoms, 48 k-points, 215 bands, k·p interpolation between the k-points): 2.7 min on 4 vCPUs (Intel Xeon).", "r²SCAN single point with independent-particle optics (24 atoms, 48 k-points, 1 k-point for the optics, 87 empty bands): 50 s on 4 vCPUs (Intel Xeon).", "Together these used 21 vCPU-minutes."]}}